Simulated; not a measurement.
{"formula": "NaSrRhH6", "space_group": "F-43m", "property": "electric field gradients and quadrupole couplings", "method": {"name": "r²SCAN", "program": "dft", "known_error": "In our tests on 74 crystals, 83 quadrupole couplings of various elements lay typically 10% from the measured ones, and within 25% four times in five, though small ones can be far off."}, "notes": ["The gradients are for atoms at rest. Vzz is the tensor's principal value of largest size. A coupling is the size of eQVzz/h, for the isotope's tabulated quadrupole moment Q (Stone, IAEA, INDC(NDS)-0833, 2021).", "Our tests had no ²H.", "The remaining notes are on the crystal's structure and ground state.", "The gap in r²SCAN is typically 20 to 30% too narrow, by our tests."], "values": {"sites": {"Na": {"Vzz_1e21_V_per_m2": 0.0}, "Sr": {"Vzz_1e21_V_per_m2": 0.0}, "Rh": {"Vzz_1e21_V_per_m2": 0.0}, "H": {"Vzz_1e21_V_per_m2": 0.99, "asymmetry": 0.21, "Vzz_axis": "along ⟨100⟩ (towards a neighbouring Rh)", "isotope": "2H", "quadrupole_coupling_size_MHz": 0.069, "highest_NQR_line_MHz": 0.055}}}, "structure": {"cell": {"a": 7.435}, "sites": [["Na", "4a", 0, 0, 0], ["Sr", "4b", 0.5, 0.5, 0.5], ["Rh", "4c", 0.25, 0.25, 0.25], ["H", "24g", 0.0272, 0.25, 0.25]], "relaxed_in": "r²SCAN", "starting_structure": "a calculated one, made by putting other elements into a structure from the Materials Project or the Crystallography Open Database and relaxing it with the learned potential PET-OMat"}, "ground_state": {"method": "r²SCAN", "program": "dft", "energy_above_hull_meV_per_atom": 0, "magnetic_order": "none"}, "run_times": {"this_property": ["r²SCAN single point with electric field gradients (9 atoms, 7×7×7 k-mesh): 7 s on 4 vCPUs (Intel Xeon)."]}}